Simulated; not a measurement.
{"material": "amorphous SiO₂/largely crystalline HfO₂ with an oxide layer of 75% Ra and 25% Dy", "family": "dipole layers between amorphous silica and largely crystalline hafnia", "design": {"dopant": "Ra", "codopant": "Dy", "share": 25}, "added_cations_1e14_per_cm2": {"Dy": 1.81, "Ra": 5.44}, "method": "Learned potentials made this structure. NEP89 quenched the two films, and PET-MAD relaxed them, and then, with every mass set to 25 u, melted the middle of the stack at 5000 K, held it at 3200 K for 4.5 ps, cooled it to 1400 K in 9 ps and then to 100 K, and relaxed it. r²SCAN in our DFT code at 500 eV (PAW, Γ point, dipole correction) then relaxed it for up to 12 steps, towards 0.12 eV/Å. Atoms tagged 0 stayed where the potentials put them, and those tagged 2 moved as one body. The undoped stacks' and crystalline oxides' values were calculated beforehand in our DFT code, with the same PAW files. A threshold shift is the vacuum step of a blank, which is the same stack with a layer of HfO₂, less this stack's. The learned potential is poor for open 4f shells, so it melted Y in place of Dy, and only the DFT relaxation tells the two apart. There Dy is trivalent, with its 4f electrons held in the core, so their levels are left out of the gap.", "check_against_measurements": "This method missed its check: for six elements, differences between mean shifts were 0.32 V off, where 0.25 was allowed and predicting no change gives 0.44. That supports a large change's direction, and not its size. The other quantities are unchecked. Measured with Dy alone, in other stacks: about −0.25 V from a 1 nm cap, of which an unknown share reached the interface (Van Elshocht et al., Journal of Vacuum Science and Technology B 27, 209, 2009). No measured shift was compared for Ra.", "limits": "There is no silicon channel, gate metal or fixed charge, and the layer was put at the interface by hand. The potentials have no explicit long-range electrostatics. PET-MAD's energies favour large dipoles more than r²SCAN's do, so it probably exaggerates differences between layers. The slab's free faces can set its gap. The melt's height is fixed by an assumed volume for each oxide, which the added thickness mostly repeats.", "note": "This is one small glass. Its step scatters from glass to glass by 0.6 to 1.2 V, depending on the layer, so only the mean of many is a prediction. A state's shares are as our DFT code divides it among the atoms, and another division would give other shares.", "caution": "Some of these results are doubtful; see the notes after them.", "zero_of_the_shifts": "The blank only adds HfO₂ to HfO₂, which should shift nothing, yet its vacuum step lies 0.26 ± 0.05 V from that of the stack with no layer, for an unknown cause. So the zero of these shifts is unsure by about that much, and those from the blank were mostly more negative than the measured ones.", "threshold_shift_of_all_cells_V": {"mean": -1.025, "standard_error": 0.08, "cells": 124, "mean_from_the_stack_with_no_layer": -0.768}, "r2SCAN": {"vacuum_step_hafnia_less_silica_eV": 0.178, "slab_gap_eV": 3.641, "highest_filled_state_shares": {"Si": 0.0, "O": 0.95, "Hf": 0.04, "Ra": 0.0, "Dy": 0.0}, "lowest_empty_state_shares": {"Si": 0.12, "O": 0.65, "Hf": 0.06, "Ra": 0.15, "Dy": 0.02}, "threshold_shift_V": -1.973, "largest_force_left_eV_per_angstrom": 0.732, "dopants": {"Dy": {"effective_coordination_number": 5.31, "oxygen_bond_angstrom": 2.296, "share_of_its_oxygens_on_Si": 0.67, "share_of_its_oxygens_on_Hf": 0.5}, "Ra": {"effective_coordination_number": 6.41, "oxygen_bond_angstrom": 2.845, "share_of_its_oxygens_on_Si": 0.14, "share_of_its_oxygens_on_Hf": 0.91}}, "Si_O_Si_bridges": 44, "oxygens_on_one_Si": 8, "O_O_bonds": 0}, "structure_from_the_learned_potentials": {"cell_angstrom": [10.5, 10.5, 30.0], "elements": "Si O O Si O O Si O O O O O O O O O O O Si Si O Si O O O O Si Si O O Si O O Si Si O Si O Si Si O O O O Si Si O O O O O O O Si Si O O O Si Si Si O O Si O O O Si O O O Si O O O O Hf O O O O Hf O O O O Hf O O O O O O Hf O Hf O O Hf O O O O Hf Hf Hf Hf Hf O Hf Hf Hf Hf O Hf Hf Hf O Hf O O O O Hf O Hf O O O O O O O O O O Hf O O Hf O Hf O O O Ra Dy O Dy O Ra O Ra Ra O Ra O O Ra O O", "tags": "00100110100011011001000010011011101100100111100001101101110010010111010111121121111211222212122221221222112121112122112211122111221212221122211211111111111111111", "positions_angstrom": [[9.808, 4.388, 6.127], [6.827, 3.411, 7.921], [9.714, 5.359, 10.209], [0.954, 9.727, 6.575], [6.502, 7.398, 5.579], [4.996, 6.784, 9.929], [2.979, 4.513, 9.317], [2.878, 5.903, 8.483], [8.535, 7.856, 9.895], [0.759, 0.532, 5.589], [5.803, 4.938, 6.131], [9.678, 7.114, 7.583], [5.516, 6.014, 12.357], [4.705, 0.461, 11.584], [9.866, 4.404, 7.742], [3.05, 8.312, 9.41], [0.015, 1.499, 12.338], [4.779, 7.23, 7.416], [6.358, 0.833, 6.563], [8.117, 9.401, 12.697], [8.28, 4.0, 5.733], [10.03, 7.358, 6.019], [0.396, 3.266, 5.634], [7.738, 0.859, 7.461], [8.162, 2.312, 14.711], [0.888, 8.255, 5.893], [6.811, 3.658, 6.325], [9.576, 9.146, 10.273], [2.407, 9.86, 11.39], [4.859, 0.7, 7.279], [10.35, 4.221, 9.267], [1.993, 7.352, 11.835], [8.514, 3.41, 12.195], [3.263, 0.778, 7.713], [5.85, 3.343, 9.228], [3.513, 4.827, 10.864], [3.914, 7.117, 8.759], [10.159, 9.804, 7.597], [6.133, 1.236, 11.586], [6.037, 6.415, 6.774], [4.265, 3.652, 8.74], [7.149, 4.624, 13.868], [6.164, 1.978, 10.101], [1.485, 3.959, 9.314], [4.979, 5.543, 10.958], [0.844, 1.93, 6.44], [7.196, 6.24, 7.933], [6.655, 10.052, 5.582], [10.175, 5.834, 5.453], [2.599, 1.927, 11.72], [9.867, 2.833, 10.051], [2.39, 1.992, 7.003], [0.565, 8.67, 9.923], [3.24, 0.67, 10.924], [7.415, 8.677, 5.976], [9.51, 9.354, 11.851], [6.172, 4.547, 10.336], [3.224, 0.91, 9.338], [9.21, 0.554, 8.108], [8.287, 7.394, 8.351], [1.424, 2.248, 12.768], [6.299, 2.237, 5.718], [8.869, 8.301, 5.332], [1.992, 8.442, 10.653], [10.222, 1.77, 7.639], [6.229, 2.364, 12.744], [7.198, 0.068, 12.005], [7.505, 3.077, 13.517], [7.6, 8.695, 7.618], [9.049, 0.058, 9.646], [2.43, 9.941, 7.243], [9.919, 2.868, 11.65], [6.041, 5.206, 21.02], [5.664, 5.084, 16.204], [3.201, 3.636, 17.056], [6.236, 9.093, 24.657], [1.615, 3.146, 16.033], [0.742, 3.742, 12.343], [2.738, 9.096, 24.659], [10.055, 2.634, 20.116], [9.762, 0.094, 21.027], [8.887, 7.416, 14.504], [7.381, 2.947, 19.708], [4.482, 6.69, 22.655], [7.992, 5.837, 18.896], [3.822, 6.286, 14.736], [4.481, 2.692, 24.231], [9.734, 6.654, 24.616], [0.984, 9.415, 22.846], [2.734, 3.841, 24.668], [5.625, 8.012, 20.296], [6.232, 1.4, 24.602], [9.524, 6.07, 13.144], [2.735, 0.03, 23.125], [0.977, 1.445, 22.646], [6.236, 0.031, 23.129], [4.48, 1.44, 22.645], [9.152, 6.463, 16.256], [9.736, 0.034, 23.132], [9.736, 9.098, 24.664], [0.785, 5.25, 18.326], [4.485, 9.413, 22.84], [7.985, 1.444, 22.65], [4.486, 7.946, 24.235], [1.013, 1.17, 20.432], [7.905, 4.746, 20.423], [0.982, 2.692, 24.236], [0.623, 6.597, 16.759], [6.229, 3.841, 24.658], [0.918, 4.303, 20.049], [4.258, 6.528, 20.43], [5.778, 6.015, 14.431], [7.987, 7.947, 24.236], [8.22, 0.099, 18.619], [6.233, 5.281, 23.135], [2.733, 5.282, 23.141], [2.383, 9.164, 17.914], [9.822, 5.256, 21.01], [0.985, 7.949, 24.241], [9.732, 1.402, 24.606], [2.128, 10.076, 16.236], [2.813, 0.175, 21.044], [2.671, 7.24, 16.984], [9.734, 5.284, 23.142], [7.988, 6.693, 22.654], [3.821, 5.497, 16.806], [1.173, 10.452, 18.906], [6.214, 0.292, 20.847], [7.985, 4.167, 22.849], [7.988, 9.415, 22.843], [4.537, 5.765, 18.64], [2.735, 6.654, 24.612], [2.134, 2.739, 19.889], [2.73, 1.399, 24.597], [0.984, 4.168, 22.854], [6.238, 6.651, 24.606], [8.115, 1.094, 20.251], [2.633, 5.266, 20.941], [4.48, 4.164, 22.844], [7.983, 2.695, 24.236], [9.732, 3.844, 24.668], [4.477, 9.633, 20.347], [4.254, 9.907, 18.434], [0.98, 6.695, 22.658], [6.88, 7.433, 15.174], [4.661, 2.823, 20.22], [8.09, 5.879, 11.57], [1.874, 2.132, 14.283], [1.148, 5.912, 13.301], [8.612, 9.479, 14.247], [0.077, 8.002, 20.434], [7.603, 7.85, 12.617], [3.053, 8.888, 14.246], [9.922, 0.129, 16.461], [0.4, 8.23, 17.832], [6.926, 8.042, 17.976], [1.274, 4.975, 15.394], [0.538, 7.554, 14.764], [8.149, 3.924, 16.894], [3.003, 8.082, 20.001], [0.047, 2.544, 16.884]]}, "structure_after_r2SCAN": {"cell_angstrom": [10.5, 10.5, 30.0], "elements": "Si O O Si O O Si O O O O O O O O O O O Si Si O Si O O O O Si Si O O Si O O Si Si O Si O Si Si O O O O Si Si O O O O O O O Si Si O O O Si Si Si O O Si O O O Si O O O Si O O O O Hf O O O O Hf O O O O Hf O O O O O O Hf O Hf O O Hf O O O O Hf Hf Hf Hf Hf O Hf Hf Hf Hf O Hf Hf Hf O Hf O O O O Hf O Hf O O O O O O O O O O Hf O O Hf O Hf O O O Ra Dy O Dy O Ra O Ra Ra O Ra O O Ra O O", "tags": "00100110100011011001000010011011101100100111100001101101110010010111010111121121111211222212122221221222112121112122112211122111221212221122211211111111111111111", "positions_angstrom": [[9.808, 4.388, 6.127], [6.827, 3.411, 7.921], [9.658, 5.485, 10.109], [0.954, 9.727, 6.575], [6.502, 7.398, 5.579], [5.014, 6.781, 9.899], [2.965, 4.512, 9.322], [2.878, 5.903, 8.483], [8.524, 7.919, 9.874], [0.759, 0.532, 5.589], [5.803, 4.938, 6.131], [9.678, 7.114, 7.583], [5.584, 6.001, 12.298], [4.621, 0.553, 11.572], [9.866, 4.404, 7.742], [3.042, 8.299, 9.436], [-0.033, 1.718, 12.436], [4.779, 7.23, 7.416], [6.358, 0.833, 6.563], [8.048, 9.509, 12.635], [8.28, 4.0, 5.733], [10.03, 7.358, 6.019], [0.396, 3.266, 5.634], [7.738, 0.859, 7.461], [7.879, 2.295, 14.716], [0.888, 8.255, 5.893], [6.811, 3.658, 6.325], [9.572, 9.188, 10.284], [2.333, 9.928, 11.358], [4.859, 0.7, 7.279], [10.318, 4.281, 9.288], [1.908, 7.422, 11.875], [8.402, 3.574, 12.314], [3.263, 0.778, 7.713], [5.842, 3.352, 9.217], [3.521, 4.837, 10.85], [3.914, 7.117, 8.759], [10.159, 9.804, 7.597], [6.053, 1.315, 11.559], [6.037, 6.415, 6.774], [4.265, 3.652, 8.74], [6.826, 4.629, 14.103], [6.135, 1.978, 10.047], [1.456, 3.977, 9.312], [4.993, 5.538, 10.926], [0.844, 1.93, 6.44], [7.196, 6.24, 7.933], [6.655, 10.052, 5.582], [10.175, 5.834, 5.453], [2.486, 2.027, 11.616], [9.758, 2.958, 10.124], [2.39, 1.992, 7.003], [0.546, 8.694, 9.91], [3.162, 0.742, 10.913], [7.415, 8.677, 5.976], [9.494, 9.466, 11.85], [6.181, 4.553, 10.289], [3.201, 0.936, 9.318], [9.21, 0.554, 8.108], [8.287, 7.394, 8.351], [1.404, 2.512, 12.712], [6.299, 2.237, 5.718], [8.869, 8.301, 5.332], [1.964, 8.464, 10.673], [10.222, 1.77, 7.639], [6.093, 2.488, 12.663], [7.156, 0.189, 11.944], [7.295, 3.182, 13.572], [7.6, 8.695, 7.618], [9.05, 0.092, 9.638], [2.43, 9.941, 7.243], [9.808, 3.052, 11.736], [5.112, 5.836, 20.863], [5.074, 5.369, 16.201], [2.903, 3.774, 17.262], [5.305, 9.699, 24.5], [1.478, 2.924, 16.184], [0.671, 3.966, 12.254], [1.807, 9.702, 24.502], [9.139, 3.146, 19.996], [8.834, 0.639, 20.868], [8.644, 7.459, 14.409], [6.518, 3.587, 19.567], [3.552, 7.296, 22.497], [7.146, 6.435, 18.706], [3.388, 6.511, 14.448], [3.55, 3.299, 24.074], [8.803, 7.26, 24.458], [0.054, 10.021, 22.688], [1.803, 4.447, 24.511], [4.729, 8.581, 20.147], [5.301, 2.006, 24.444], [9.401, 6.107, 13.104], [1.804, 0.636, 22.968], [0.046, 2.051, 22.488], [5.306, 0.637, 22.971], [3.549, 2.046, 22.488], [8.887, 6.494, 16.094], [8.805, 0.64, 22.974], [8.805, 9.704, 24.506], [0.08, 5.837, 18.429], [3.554, 10.019, 22.682], [7.054, 2.05, 22.492], [3.555, 8.553, 24.078], [0.107, 1.672, 20.28], [6.965, 5.392, 20.262], [0.051, 3.298, 24.078], [0.247, 6.938, 16.754], [5.298, 4.447, 24.501], [0.057, 4.834, 20.104], [3.365, 7.102, 20.251], [5.4, 6.102, 14.391], [7.056, 8.553, 24.079], [7.256, 0.778, 18.46], [5.302, 5.887, 22.977], [1.802, 5.888, 22.984], [1.632, 9.782, 17.8], [8.88, 5.828, 20.875], [0.054, 8.555, 24.083], [8.802, 2.008, 24.449], [1.539, 11.111, 16.256], [1.906, 0.722, 20.895], [2.2, 7.83, 16.745], [8.804, 5.89, 22.985], [7.057, 7.299, 22.496], [3.176, 5.704, 16.633], [0.297, 10.908, 18.773], [5.314, 0.894, 20.732], [7.054, 4.773, 22.691], [7.058, 10.022, 22.686], [3.651, 6.284, 18.49], [1.804, 7.26, 24.454], [1.207, 3.262, 19.816], [1.8, 2.005, 24.439], [0.053, 4.774, 22.696], [5.307, 7.257, 24.449], [7.217, 1.718, 20.114], [1.758, 5.847, 20.835], [3.549, 4.77, 22.686], [7.052, 3.301, 24.078], [8.801, 4.45, 24.51], [3.636, 10.233, 20.244], [3.469, 10.545, 18.333], [0.05, 7.301, 22.5], [6.566, 7.517, 14.971], [3.753, 3.427, 19.944], [8.042, 6.01, 11.517], [1.95, 2.575, 14.181], [1.186, 6.021, 13.519], [8.438, 9.553, 14.199], [-0.814, 8.519, 20.201], [7.539, 7.975, 12.446], [2.346, 9.33, 14.298], [9.012, 0.598, 16.424], [-0.203, 8.692, 17.496], [5.889, 8.453, 17.748], [1.355, 5.11, 15.66], [0.261, 7.682, 14.666], [7.753, 4.228, 16.928], [2.121, 8.675, 19.73], [-0.301, 2.921, 16.743]]}, "notes_on_the_results": {"known_limit": "Where our DFT code holds a lanthanide's 4f shell in the core, it uses pslibrary's PAW files with an added f projector. That projector was set by agreement with VASP, so a repeat in VASP isn't wholly independent. "}, "run_times": ["melt and quench of 2 cells with the learned potential PET-MAD, 64 runs (161 atoms): 2,037 to 5,938 s each on 4 vCPUs (AMD EPYC, Intel Xeon).", "r²SCAN relaxation in our DFT code, 127 runs (161 atoms): 320 to 2,757 s each on 16 vCPUs (AMD EPYC, Intel Xeon).", "HSE06 single point in our DFT code, 4 runs (161 atoms): 553 to 1,303 s each on 16 vCPUs (AMD EPYC, Intel Xeon)."]}